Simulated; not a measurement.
{"formula": "CuMn7(PO4)12", "space_group": "P1", "property": "band gap", "method": {"name": "HSE06, without phonons or spin–orbit coupling", "program": "dft", "known_error": "In our tests on 44 magnetic insulators of 3d metals, HSE06 missed the measured gap, mostly an edge of absorption, by 0.7 eV on average, and was usually too wide."}, "notes": ["HSE06 can hold up moments and open a false gap in a compound that is really a metal, as many with one d electron or a mixed valence are.", "Coordinates of k are in the reciprocal axes of the conventional cell.", "The remaining notes are on the crystal's structure and ground state.", "r²SCAN binds monovalent Cu in oxides too weakly against divalent Cu and the metal, by about 0.1 eV for each Cu atom in our test against measurement. So it makes Cu₂O unstable against CuO and Cu, though the real one is stable.", "r²SCAN+U can choose the wrong magnetic order, or give one to a crystal that really has none."], "caution": "The crystal's structure or ground state is in some doubt; see the notes after the results.", "values": {"band_gap_eV": 0.27, "gap_type": "direct", "valence_top_at": "zone-boundary point k = (0, 0.5, 0)", "conduction_bottom_at": "zone-boundary point k = (0, 0.5, 0)", "least_direct_gap_eV": 0.27, "sizes_of_the_largest_moments_within_atomic_spheres_μB": {"Mn": 2.63, "Cu": 1.02, "O": 0.24}}, "structure": {"cell": {"a": 8.103, "b": 8.356, "c": 11.421, "alpha": 90.12, "beta": 90.91, "gamma": 90.06}, "sites": [["Cu", "1a", 0.0002, -0.0014, 0.0026], ["Mn", "1a", 0.002, 0.4407, 0.7716], ["Mn", "1a", 0.0002, 0.9406, 0.5063], ["Mn", "1a", 0.0045, 0.4961, 0.2728], ["Mn", "1a", 0.499, 0.4385, 0.5048], ["Mn", "1a", 0.503, 0.9971, 0.2714], ["Mn", "1a", 0.502, 0.4969, 0.0079], ["Mn", "1a", 0.5059, 0.9385, 0.7758], ["P", "1a", 0.1415, 0.0826, 0.7457], ["P", "1a", 0.1445, 0.3503, 0.0365], ["P", "1a", 0.2168, 0.2172, 0.3985], ["P", "1a", 0.2881, 0.7186, 0.3799], ["P", "1a", 0.3596, 0.5833, 0.7415], ["P", "1a", 0.3616, 0.8534, 0.0322], ["P", "1a", 0.6411, 0.3527, 0.2454], ["P", "1a", 0.6443, 0.0841, 0.5378], ["P", "1a", 0.7201, 0.2198, 0.8974], ["P", "1a", 0.7886, 0.7195, 0.8809], ["P", "1a", 0.8593, 0.8528, 0.2379], ["P", "1a", 0.8626, 0.5827, 0.5323], ["O", "1a", 0.0214, 0.441, 0.1126], ["O", "1a", 0.0195, 0.0209, 0.8383], ["O", "1a", 0.0642, 0.141, 0.4515], ["O", "1a", 0.0851, 0.2488, 0.7066], ["O", "1a", 0.1137, 0.3944, 0.9096], ["O", "1a", 0.1251, 0.9658, 0.6425], ["O", "1a", 0.1468, 0.166, 0.0492], ["O", "1a", 0.1615, 0.3383, 0.3051], ["O", "1a", 0.1799, 0.8429, 0.9919], ["O", "1a", 0.183, 0.5404, 0.7035], ["O", "1a", 0.1874, 0.6412, 0.2783], ["O", "1a", 0.1842, 0.8417, 0.4439], ["O", "1a", 0.317, 0.0937, 0.3329], ["O", "1a", 0.3171, 0.2958, 0.4995], ["O", "1a", 0.3207, 0.3955, 0.0764], ["O", "1a", 0.3221, 0.0852, 0.7863], ["O", "1a", 0.3437, 0.5985, 0.4732], ["O", "1a", 0.3711, 0.7662, 0.7306], ["O", "1a", 0.3774, 0.9672, 0.1358], ["O", "1a", 0.3913, 0.534, 0.8679], ["O", "1a", 0.4147, 0.6851, 0.0714], ["O", "1a", 0.4406, 0.7966, 0.3282], ["O", "1a", 0.479, 0.9084, 0.936], ["O", "1a", 0.4823, 0.493, 0.6646], ["O", "1a", 0.5277, 0.4048, 0.345], ["O", "1a", 0.5243, 0.9879, 0.6132], ["O", "1a", 0.5687, 0.2944, 0.9549], ["O", "1a", 0.5856, 0.1867, 0.2044], ["O", "1a", 0.6172, 0.0428, 0.4094], ["O", "1a", 0.6234, 0.4715, 0.1448], ["O", "1a", 0.6302, 0.2662, 0.5554], ["O", "1a", 0.6614, 0.0985, 0.8056], ["O", "1a", 0.6804, 0.584, 0.492], ["O", "1a", 0.6819, 0.8938, 0.2017], ["O", "1a", 0.6874, 0.7946, 0.7794], ["O", "1a", 0.6872, 0.5958, 0.9471], ["O", "1a", 0.8141, 0.3456, 0.8299], ["O", "1a", 0.8195, 0.1483, 1.0019], ["O", "1a", 0.8233, 0.3502, 0.285], ["O", "1a", 0.8224, 0.0427, 0.5753], ["O", "1a", 0.8386, 0.8363, 0.9796], ["O", "1a", 0.8739, 0.6701, 0.2245], ["O", "1a", 0.8806, 0.4679, 0.6346], ["O", "1a", 0.8893, 0.8974, 0.3661], ["O", "1a", 0.9145, 0.7513, 0.5709], ["O", "1a", 0.9406, 0.6422, 0.8284], ["O", "1a", 0.9764, 0.5303, 0.4333], ["O", "1a", 0.9848, 0.9515, 0.1684]], "relaxed_in": "r²SCAN+U (U = 1.7 eV on Mn)", "starting_structure": "a calculated one from the Alexandria database"}, "ground_state": {"method": "r²SCAN+U", "program": "dft", "energy_above_hull_meV_per_atom": 108, "band_gap_eV": 0.0, "magnetic_order": "ferrimagnetic", "kind_of_order_is_decided_in_this_method": false}, "notes_on_the_results": {"notes": ["Both edges belong to the spin of the positive moments.", "The remaining notes are on the crystal's structure and ground state.", "The magnetic order is undecided, since the lowest states are too close to rank with confidence.", "The ground state's Fermi level lies about 0.7 eV below a gap of about 1.3 eV, with 7 holes between them for every 68 atoms.", "The crystal comes out as a metal with its U, which suits insulators: a U favours moments, and an order of charges or orbitals that would open a gap can be missed."]}, "run_times": {"this_property": ["HSE06 single point with band energies, 3 runs (68 atoms, 12 k-points, spin-polarised): from 13 min (bands at 7 k-points) to 16 min (bands at 12 k-points) on 32 vCPUs (Intel Xeon), summing to 44 min.", "PBEsol+U single point, 6 runs (68 atoms, 4 k-points, spin-polarised): 52 to 75 s each on 4 vCPUs (Intel Xeon), summing to 6.7 min.", "PBEsol+U search for the lowest filling of the orbitals (68 atoms, 4 k-points, spin-polarised, light settings): 5.5 min on 4 vCPUs (Intel Xeon).", "Together these used 24 vCPU-hours."]}}